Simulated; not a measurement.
{"formula": "CaSO4", "space_group": "Cmcm", "property": "lattice thermal conductivity", "of": {"temperature_K": 300}, "method": {"name": "the phonons' Boltzmann equation with three-phonon, four-phonon and isotope scattering, and wave-like tunnelling between branches, on forces from r²SCAN", "program": "The DFT code, and phono3py 4.13, with our own scripts for the force constants, the four-phonon rates and the isotopes' scattering", "known_error": "In our test of r²SCAN near 300 K on 44 crystals that are bonded in three dimensions, it lay typically 13% above single crystals' measured values and 50% above polycrystals', and one in ten was off by a factor of 2. Our first tests had four-phonon rates from the quartic constants alone. With this record's method, on r²SCAN's or r²SCAN+rVV10's forces from the DFT code, 68 crystals' conductivities near 300 K lay a median of 12% above their measured values, and missed them by a factor of 1.3 on average. Most of those have no molecular ion."}, "notes": ["The conductivity is a mean over directions, for the perfect lattice as it is at 0 K, whether or not that survives to this temperature.", "The force constants were fitted to the forces in 118 randomly displaced supercells, with Born charges found by perturbation theory with r²SCAN.", "The strongest bonds set the cubic forces' share, which says little of a loosely held atom.", "The carriers' medians are weighted by the heat that each mode carries, and that of the free path needn't be the product of the other two. These medians follow whichever modes still carry the heat, so more scattering can raise them.", "Branches are counted from the lowest at each wavevector.", "The phonons' mesh has 686 wavevectors, and a listed mode's share of the heat is that of all its equivalent wavevectors together. The modes nearest Γ also stand for the longer waves that the mesh misses, so their shares, and those of the lowest frequencies, depend on the mesh. The four-phonon rates are sampled at random, so the lifetime and share of a mode that is scattered mostly that way can be far off.", "Tunnelling between branches is in the conductivity, and is left out of the shares of the heat and of the medians.", "The grains' walls are taken to scatter every phonon. The values by axis within one grain have the bulk crystal's tunnelling.", "An element's sites are numbered in the order in which the structure lists them.", "Wavevectors q are in the reciprocal axes of the conventional cell.", "The remaining notes are on the crystal's structure and ground state.", "The gap in r²SCAN is typically 20 to 30% too narrow, by our tests."], "values": {"conductivity_W_per_m_K": 6.2, "conductivity_by_axis_W_per_m_K": {"a": 5.8, "b": 6.7, "c": 6.1}, "isotopically_pure_conductivity_W_per_m_K": 6.2, "conductivity_in_100_nm_grains_W_per_m_K": 5.0, "conductivity_by_axis_within_one_100_nm_grain_W_per_m_K": {"a": 4.8, "b": 5.4, "c": 4.8}, "frequency_below_which_heat_is_carried_in_100_nm_grains_cm-1": {"50%": 101, "90%": 199}, "percent_of_heat_by_the_lowest_three_branches_in_100_nm_grains": 54, "lattice_thermal_diffusivity_mm2_per_s": 2.9, "isochoric_heat_capacity_MJ_per_m3_K": 2.15, "heat_carriers": {"median_free_path_nm": 14, "median_speed_km_per_s": 3.2, "median_lifetime_ps": 4.1, "percent_of_heat_capacity_that_carries_half_the_heat": 3.4}, "frequency_below_which_heat_is_carried_cm-1": {"50%": 91, "90%": 192}, "percent_of_heat_by_frequency_cm-1": {"0 to 25": 4, "25 to 50": 13, "50 to 75": 23, "75 to 100": 16, "100 to 125": 11, "125 to 150": 10, "150 to 175": 8, "175 to 200": 5, "200 to 225": 2, "225 to 250": 1, "over 250": 5}, "percent_of_heat_by_branch": {"1": 25, "2": 18, "3": 17, "4": 10, "5": 4, "6": 3, "7 to 36": 23}, "modes_that_carry_the_most_heat": [{"branch": 3, "at": "q = (1/7, 1/7, 1/7)", "equivalent_wavevectors": 8, "frequency_cm-1": 74, "speed_km_per_s": 5.9, "lifetime_ps": 7.5, "percent_of_heat": 1.9}, {"branch": 2, "at": "q = (0, 0, 1/7)", "equivalent_wavevectors": 2, "frequency_cm-1": 24, "speed_km_per_s": 3.5, "lifetime_ps": 50, "percent_of_heat": 1.4}, {"branch": 1, "at": "q = (1/7, 1/7, 0)", "equivalent_wavevectors": 4, "frequency_cm-1": 31, "speed_km_per_s": 3.3, "lifetime_ps": 29, "percent_of_heat": 1.4}, {"branch": 3, "at": "q = (0, 0, 1/7)", "equivalent_wavevectors": 2, "frequency_cm-1": 50, "speed_km_per_s": 6.9, "lifetime_ps": 13, "percent_of_heat": 1.4}, {"branch": 3, "at": "q = (1/7, 0, 1/7)", "equivalent_wavevectors": 4, "frequency_cm-1": 53, "speed_km_per_s": 5.7, "lifetime_ps": 10, "percent_of_heat": 1.3}, {"branch": 1, "at": "q = (0, 1/7, 1/7)", "equivalent_wavevectors": 4, "frequency_cm-1": 28, "speed_km_per_s": 3.1, "lifetime_ps": 32, "percent_of_heat": 1.3}, {"branch": 1, "at": "q = (1/7, 0, 1/7)", "equivalent_wavevectors": 4, "frequency_cm-1": 33, "speed_km_per_s": 3.4, "lifetime_ps": 27, "percent_of_heat": 1.2}, {"branch": 4, "at": "q = (0, 1/7, 1/7)", "equivalent_wavevectors": 4, "frequency_cm-1": 68, "speed_km_per_s": 6.3, "lifetime_ps": 7.4, "percent_of_heat": 1.2}], "heat_capacity_weighted_anharmonic_linewidth_percent_of_frequency": 1.4, "cubic_forces_at_classical_thermal_displacements_percent_of_harmonic": 13, "four_phonon_percent_of_heat_carrying_phonons_scattering": 15, "tunnelling_percent_of_conductivity": 4}, "measured": ["The measured thermal conductivity of the lattice is 5.23 W/(m K), at 302 K, by the disk method, on a polycrystal (Diment and Pratt, U.S. Geological Survey Open-File Report 88-690, 1988).", "Defects scatter too, so a real sample's value tends to lie below a perfect crystal's.", "Measured: thermal conductivity 5.6 W/(m K) (anhydrite, orthorhombic, 298 K, tensor component k11).", "Measured: thermal conductivity 4.76 W/(m K) (anhydrite, polycrystal, 298 K).", "Measured: thermal conductivity 5.61 W/(m K) (anhydrite, polycrystal, 293 K, natural aggregate, density 2.91 g/cm3, mean of 3).", "Measured: thermal conductivity 4.77 W/(m K) (anhydrite, 298 K)."], "structure": {"cell": {"a": 7.005, "b": 6.203, "c": 7.011}, "sites": [["Ca", "4c", 0, 0.1495, 0.25], ["S", "4c", 0, 0.6531, 0.25], ["O", "8f", 0, 0.2036, 0.5813], ["O", "8g", 0.1702, 0.512, 0.25]], "relaxed_in": "r²SCAN", "starting_structure": "a measured one from the Crystallography Open Database"}, "ground_state": {"method": "r²SCAN", "program": "dft", "energy_above_hull_meV_per_atom": 0, "magnetic_order": "none"}, "notes_on_the_results": {"notes": ["The isotopes' scattering is by Tamura's formula, with each atom's density of modes from our own sum over 27,777 wavevectors, in place of phono3py's widths.", "The four-phonon rates are our own sum of the golden rule. Beside the quartic constants, their amplitude has the cubic ones in second order, which cancel much of the quartic term where stiff bonds swing.", "Resonances, which the three-phonon rates already count, are subtracted from the four-phonon ones, and a rate that then falls below zero is set to zero.", "The conductivity would be 21% higher without four-phonon scattering, and 1% higher in the relaxation-time approximation.", "Our own correction for the longest sound waves, which phono3py's mesh samples poorly, gives 8% of the conductivity.", "Tunnelling isn't calculated again for the mean values without four-phonon scattering, with one isotope of each element and in grains, but is held at 0.25 W/(m K).", "By the fitted force constants, the lowest optical mode at Γ is 60 cm⁻¹, moving the atoms mostly along a, with 49% of its kinetic energy on O (28% on O1 and 21% on O2), 26% on Ca and 25% on S; and the lowest mode of the waves that double the cell, at q = (0, 0, 1/2), is 41 cm⁻¹, moving the atoms mostly along a, with 48% of its kinetic energy on O (25% on O1 and 23% on O2), 29% on Ca and 23% on S.", "A separate calculation of its harmonic spectrum, by frozen waves, found no imaginary mode at its own wavevectors."]}, "run_times": {"this_property": ["Drawing of randomly displaced supercells: 2 s on 4 vCPUs (AMD EPYC).", "r²SCAN single point, 76 runs: from 9 s (36 atoms, 6 k-points) to 28 s (48 atoms, 2×2×2 k-mesh) on 4 vCPUs (AMD EPYC), summing to 21 min.", "r²SCAN single point, 46 runs (60 atoms): from 7 s (6 k-points) to 15 s (2×2×2 k-mesh) on 16 vCPUs (AMD EPYC), summing to 7.4 min.", "r²SCAN DFPT permittivity and Born charges with their ground state (12 atoms, 72 k-points, further k-points of its own for the field's response): 7 s on 16 vCPUs (AMD EPYC).", "phono3py and our own script, phonon Boltzmann transport with three-phonon scattering and randomly sampled four-phonon processes, after a fit of force constants to given forces (12 atoms, 686 three-phonon q-points): 13 min on 16 vCPUs (AMD EPYC).", "Together these used 6.8 vCPU-hours."]}}